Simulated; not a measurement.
{"formula": "Li8FeO6", "space_group": "P-1", "property": "orbital make-up of the electronic states", "method": {"name": "r²SCAN+U (U = 2.5 eV on Fe), with Löwdin's projections of the states", "program": "our DFT code", "known_error": "In our tests on eleven compounds of Cr to Ni, VASP's U, which acts on other orbitals than our DFT code's, gave the d states 1 to 9 points more of the valence edge, in one made the lowest empty state another band's, and moved the d states' centre up by up to 0.4 eV and the anion's p down by up to 0.6 in the five where those were compared, while another choice of orbitals often changes a share by 10 to 60% of itself."}, "notes": ["Our DFT code projects the states on free atoms' orbitals, made orthogonal by Löwdin's method, and our own script averages over energy, so counts and shares are approximate.", "A shell's centre is the mean energy of the middle 80% of its filled states, over all its element's atoms, and its marks are the means around their 10% and 90% points. Its count includes its share of the bonds, so a formally empty shell has one too.", "What a shell has below the lowest energy that is counted, as in the 2s bands of N, O and F, is left out, so its count can be short.", "Energies are from the valence-band top, and states are counted down to −12 eV. A shell may have gaps between its marks, so its centre is a mean and needn't be a level. Weight in a distant band can pull a mark far out, and the centre too.", "The U lowers the filled states of the shell that it acts on and raises the empty ones, so these figures depend on its size.", "The shares of the highest filled and the lowest empty state are means over any states that are degenerate with them. Those within 0.3 eV can differ, since a flatter band nearby can outweigh that state.", "The rest of the states lies in shells that aren't named, such as most elements' outer s, or in no orbital, as between the atoms. Most metals' empty p shells aren't projected on, so their neighbours' counts and shares take in part of that weight.", "The remaining notes are on the crystal's structure and ground state.", "In our tests on oxides, the gap in r²SCAN with a U missed measured ones by 0.5 eV on average, and was about as often too wide as too narrow.", "r²SCAN+U can choose the wrong magnetic order, or give one to a crystal that really has none."], "caution": "The crystal's structure or ground state is in some doubt; see the notes after the results.", "structure": {"cell": {"a": 5.247, "b": 5.289, "c": 5.734, "alpha": 62.78, "beta": 89.96, "gamma": 63.48}, "sites": [["Li", "2i", 0.1005, 0.4172, 0.341], ["Li", "2i", 0.231, 0.8676, 0.6429], ["Li", "2i", 0.3727, 0.3091, 0.0249], ["Li", "2i", 0.4868, 0.7425, 0.3581], ["Fe", "1a", 0, 0, 0], ["O", "2i", 0.1028, 0.126, 0.2312], ["O", "2i", 0.2175, 0.1543, 0.7642], ["O", "2i", 0.4008, 0.5104, 0.2402]], "relaxed_in": "r²SCAN+U (U = 2.5 eV on Fe)", "starting_structure": "a calculated one from the Alexandria database"}, "values": {"filled_shells": {"Fe 3d": {"electrons_per_atom": 5.7, "centre_eV": -5.45, "lower_mark_eV": -6.7, "upper_mark_eV": -2.0}, "O 2p": {"electrons_per_atom": 5.3, "centre_eV": -1.91, "lower_mark_eV": -3.8, "upper_mark_eV": -0.5}}, "shares_within_0.3_eV_of_the_valence_band_top_percent": {"O 2p": 86, "Fe 3d": 10, "the rest": 4}, "shares_within_0.3_eV_of_the_conduction_band_bottom_percent": {"O 2p": 65, "Fe 3d": 28, "the rest": 6}, "shares_of_the_highest_filled_state_percent": {"O 2p": 83, "Fe 3d": 13, "the rest": 4}, "shares_of_the_lowest_empty_state_percent": {"O 2p": 63, "Fe 3d": 28, "the rest": 9}}, "ground_state": {"method": "r²SCAN+U", "program": "our DFT code", "energy_above_hull_meV_per_atom": 28, "magnetic_order": "antiferromagnetic"}, "notes_on_the_results": {"notes": ["The remaining notes are on the crystal's structure and ground state.", "The electrons with a U may settle in several states, and this is the lowest that a search found in this cell."]}, "run_times": {"this_property": ["Our DFT code, r²SCAN+U single point with density of states (30 atoms, 75 k-points, 770-point k-mesh for the density of states, spin-polarised): 4.5 min on 16 vCPUs (Intel Xeon)."]}}